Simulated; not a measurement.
{"formula": "CaMnRhAs2", "space_group": "I-4m2", "property": "magnetic ground state among collinear orders", "method": {"name": "r²SCAN", "program": "dft", "known_error": "On metals of V to Ni other than oxides and halides in our tests, it told rightly whether a magnet has a net moment or is an antiferromagnet in 82 of 96, made strong magnets' net moments 14% too large on average, and gave moments to 13 of 22 that have no magnetic order. Its competing phases and elements may have used any of our builds. Put on one zero, their energies agreed within 0.13 meV per atom in nine of ten, but about one magnetic run in fifty ended in another state."}, "notes": ["The moments are spins alone, and a site's is that within a sphere whose radius is about 0.4 of its atom's shortest bond.", "Plain r²SCAN's moments in the antiferromagnetic metals that we tested were about right where the measured ones are large, but 1 to 2 μB too high where those are about 2 μB or less. Plain r²SCAN also gives moments, small or large, to many metals that have no magnetic order."], "caution": "Some of these results are doubtful; see the notes after them.", "structure": {"cell": {"a": 4.016, "c": 11.608}, "sites": [["Ca", "2a", 0, 0, 0], ["Mn", "2c", 0, 0.5, 0.25], ["Rh", "2d", 0, 0.5, 0.75], ["As", "4e", 0, 0, 0.3765]], "relaxed_in": "r²SCAN", "starting_structure": "a calculated one from the Alexandria database"}, "values": {"magnetic_order": "antiferromagnetic", "kind_of_order_is_decided_in_this_method": true, "net_moment_μB_per_formula_unit": 0.0, "site_moments_μB": {"Mn": [3.62, -3.62], "As": [0.06, -0.06, 0.0]}, "list_of_orders": [{"order": "the ground state's order (spins opposed in half of the Mn–Mn pairs at 4.02 Å and half at 6.46 Å)", "energy_meV_per_magnetic_atom": -144}, {"order": "spins opposed in all of the Mn–Mn pairs at 4.02 Å and half at 6.46 Å", "energy_meV_per_magnetic_atom": -79}, {"order": "spins opposed in none of the Mn–Mn pairs at 4.02 Å and all at 6.46 Å", "energy_meV_per_magnetic_atom": -15.8}, {"order": "parallel spins", "energy_meV_per_magnetic_atom": 0}]}, "ground_state": {"method": "r²SCAN", "program": "dft", "energy_above_hull_meV_per_atom": 97}, "notes_on_the_results": {"notes": ["By their coarse meshes of k-points, the list's energies can be several meV off.", "Spins are opposed in half of the Mn–Mn pairs at 4.02 Å and in all at 5.68 Å. The spins form alternating (101) layers, 3.8 Å apart.", "This is the lowest state found from 12 collinear starts. The list's distances and energies, per Mn, are from rougher runs with fewer k-points, on one structure close to the final one. With the two compared states relaxed and with the full k-points, this state lies 93 meV per Mn below parallel spins.", "In its magnetic order, a distortion strains the crystal by up to 0.4% and shifts atoms by up to 0.02 Å, which is averaged out in the structure that is given."]}}